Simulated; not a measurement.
{"formula": "C5H6LiN3O3", "space_group": "P2_1/c", "property": "band gap", "method": {"name": "HSE06, without phonons or spin–orbit coupling, but for the values that name the coupling", "program": "dft", "known_error": "In our tests on 150 semiconductors to which it gave 1 to 4 eV, HSE06 missed the measured gap by 0.3 eV on average, and was up to about 1 eV too narrow in ionic ones."}, "notes": ["HSE06's band edges were sought on its k-mesh, at points where the ground state's bands lie at or near their edges, and where its own levels pointed to a narrower gap. So a place that symmetry doesn't fix is usually taken from those bands, and is only rough.", "Coordinates of k are in the reciprocal axes of the conventional cell."], "values": {"band_gap_eV": 3.61, "gap_type": "indirect", "valence_top_at": "near k = (0.33, 0.19, 0)", "conduction_bottom_at": "zone-boundary point k = (0, 0.5, 0)", "least_direct_gap_eV": 3.74, "least_direct_gap_at": "zone-boundary point k = (0, 0.5, 0)", "band_gap_with_spin_orbit_eV": 3.61}, "structure": {"cell": {"a": 14.225, "b": 3.459, "c": 13.005, "beta": 106.45}, "sites": [["Li", "4e", 0.0669, 0.105, 0.4407], ["C", "4e", 0.1624, 0.6446, 0.1479], ["C", "4e", 0.2465, 0.5359, 0.1052], ["C", "4e", 0.2907, 0.2113, 0.4618], ["C", "4e", 0.3475, 0.5777, 0.1635], ["C", "4e", 0.3886, 0.1737, 0.5189], ["O", "4e", 0.0604, 0.5936, 0.3522], ["O", "4e", 0.078, 0.5733, 0.088], ["O", "4e", 0.1805, 0.7022, 0.7397], ["N", "4e", 0.2211, 0.1068, 0.5065], ["N", "4e", 0.376, 0.7194, 0.2635], ["N", "4e", 0.4176, 0.033, 0.618], ["H", "4e", -0.0077, 0.6268, 0.3123], ["H", "4e", 0.1014, 0.6681, 0.3046], ["H", "4e", 0.2676, 0.1725, 0.8812], ["H", "4e", 0.3218, 0.6691, 0.791], ["H", "4e", 0.4455, 0.2605, 0.4827], ["H", "4e", 0.4472, 0.8021, 0.2964]], "relaxed_in": "r²SCAN+rVV10", "starting_structure": "a measured one from the Crystallography Open Database"}, "ground_state": {"method": "r²SCAN+rVV10", "program": "dft", "energy_above_hull_meV_per_atom": 141, "band_gap_eV": 2.78, "magnetic_order": "none"}, "notes_on_the_results": {"notes": ["Spin–orbit coupling doesn't change the gap in r²SCAN on this structure, and so is taken not to change HSE06's.", "The remaining notes are on the crystal's structure and ground state.", "Its volume ends 6% smaller than in the measured structure from which it began. The calculation leaves out thermal and zero-point expansion."]}, "run_times": {"this_property": ["HSE06 single point with band energies (72 atoms, 24 k-points, bands at 5 k-points): 44 s on 32 vCPUs (AMD EPYC).", "r²SCAN single point, 2 runs (72 atoms): 12 s (20 k-points) and 20 s (72 k-points) on 16 vCPUs (AMD EPYC).", "r²SCAN single point with band energies, 3 runs (72 atoms, 20 k-points): from 12 s (bands at 8 k-points) to 25 s (bands at 50 k-points) on 16 vCPUs (AMD EPYC), summing to 57 s.", "r²SCAN+SOC single point with band energies (72 atoms, 20 k-points, with a search for the band edges over many further k-points): 31 s on 16 vCPUs (AMD EPYC).", "Together these used 55 vCPU-minutes.", "Of these, the runs added for a study of the band edges with spin–orbit coupling (methods run: r²SCAN, r²SCAN+SOC) used 32 vCPU-minutes.", "A calculation may also rest on runs that weren't added for it."]}}